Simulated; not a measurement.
{"formula": "Ba2NiSi3", "space_group": "Fmmm", "property": "plasma frequency and Fermi velocity", "method": {"name": "r²SCAN", "program": "The DFT code and BoltzTraP2 26.3.1", "known_error": "In our tests on 28 metals, its plasma frequencies missed the measured ones by 13% in the median and were mostly too high, most of all in the magnets Fe and FeSn, at 1.7 and 2.6 times the measured."}, "notes": ["BoltzTraP2 interpolated the bands from 2218 irreducible k-points. The sums over the Fermi surface are at 300 K, without spin–orbit coupling. The plasma frequency is Drude's, unscreened. All electrons are taken to have one mean free path λ, which isn't calculated. Correlations that make electrons heavier are left out."], "caution": "The crystal's structure or ground state is in some doubt; see the notes after the results.", "values": {"plasma_frequency_eV": 2.69, "rms_fermi_velocity_1e5_m_per_s": 3.11, "resistivity_times_mean_free_path_1e-16_ohm_m2": 25.3, "lowest_plasma_frequency_eV": 1.35, "highest_plasma_frequency_eV": 3.19, "resistivity_times_mean_free_path_along_best_axis_1e-16_ohm_m2": 18.1, "resistivity_times_mean_free_path_along_worst_axis_1e-16_ohm_m2": 64.5}, "structure": {"cell": {"a": 8.231, "b": 10.093, "c": 14.258}, "sites": [["Ba", "8f", 0.25, 0.25, 0.25], ["Ba", "8h", 0, 0.2487, 0], ["Ni", "8i", 0, 0, 0.333], ["Si", "8i", 0, 0, 0.1712], ["Si", "16n", 0.2424, 0, 0.4144]], "relaxed_in": "r²SCAN", "starting_structure": "a calculated one from the Alexandria database"}, "ground_state": {"method": "r²SCAN", "program": "dft", "energy_above_hull_meV_per_atom": 71, "magnetic_order": "none"}, "notes_on_the_results": {"notes": ["The plasma frequency is 3.19 eV along a, 3.10 along c and 1.35 along b, with a root mean square of 2.69. On their own k-mesh, these sums have 0.70 states per eV and atom at the Fermi level.", "The resistivity times λ is 18.1 × 10⁻¹⁶ Ω m² along a, 21.0 along c and 64.5 along b, with a harmonic mean of 25.3.", "The remaining notes are on the crystal's structure and ground state.", "Another structure of this formula, a measured one (COD 4116209) in space group P-62m, lies 69 meV per atom below the crystal."]}, "run_times": {"this_property": ["r²SCAN single point with band energies, 10 runs (12 atoms, 189 k-points): from 6 s (bands at 48 k-points) to 60 s (bands at 1,109 k-points) on 16 vCPUs (Intel Xeon), summing to 4.3 min.", "BoltzTraP2, band interpolation and Boltzmann transport, 5 runs (12 atoms, 7 bands): from 4 s (48 irreducible k-points) to 25 s (2,218 irreducible k-points) on 4 vCPUs (AMD EPYC), summing to 43 s.", "Together these used 71 vCPU-minutes."]}}